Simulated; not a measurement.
{"property": "hyperfine couplings of a paramagnetic defect, as ESR and ENDOR would see them", "host": "tetragonal SrTiO₃", "formula": "SrTiO3", "defect": "Al on a site of Ti", "symbol": "Al_Ti", "charge": 1, "spin_S": "1", "method": "Every coupling is calculated by DFT, and not measured, in the plane-wave PAW program VASP 6.6.1 (a patched build), with the tensors as in Szász, Hornos, Marsman and Gali (Phys. Rev. B 88, 075202). Each is under its method's name: the screened hybrid HSE06; DD-PBE0, an unscreened hybrid with a share of 1/ε∞ = 0.177 of exact exchange (with ε∞ from r²SCAN in our DFT code); the meta-GGA r²SCAN; or the GGA PBEsol. With less exact exchange a trapped carrier tends to spread further. The cell has 130 sites, on r²SCAN's lattice from our DFT code, with the Γ point alone, a cutoff of 400 eV and the PAW files Al_GW, O, Sr_sv_GW and Ti_sv. The starting structure and the spin came from an earlier search over sites, shapes and spins, in r²SCAN and HSE06 in our DFT code. That state was first relaxed more tightly in HSE06 in that program. HSE06 relaxed it at that spin, aiming at forces under 0.05 eV/Å. Each method was then made self-consistent at that one structure and spin, from HSE06's orbitals. The contact term includes VASP's perturbative term for the core's polarisation at O and Ti, which VASP finds with a GGA's potential in every method. It leaves out the frozen core's polarisation at Al and Sr. No zero-field splitting is given, since this method can't give one for spins on heavier atoms or on separate anions. The calculation is scalar-relativistic, with no spin–orbit coupling, and so has no g shift and no orbital term. It has no vibrations either. Nuclear spins, moments and abundances are from EasySpin's table, after Stone (IAEA INDC(NDS)-0658 and 0650).", "lab_check": "For nuclei other than transition-metal guests' own, the method passed its check against 73 measured couplings of 45 centres: HSE06's median error in a coupling's size was 7%, with 65 within 30%. DD-PBE0's was 7%, r²SCAN's 10% and PBEsol's 19%. HSE06's median error in 16 measured quadrupole couplings' sizes was 8%, and 58 of 71 centres had the point group of their source's model. Signs weren't checked, and many of the measured values were read from abstracts or from others' tables. Another 8 measured centres have no finished calculation.", "known_error": "In tests in HSE06 on a few centres, the largest coupling of the atom with the most spin changed by up to 7% in a cell twice as large (5 centres, in SiC, AlN, Si₃N₄ and HfO₂), by up to 3% with a higher cutoff and finer grids (9 centres), and by under 1% when relaxed further (10). In the first two of those tests, weaker couplings changed by up to 11% and 6%. All of those were at the Γ point. For five more centres in smaller cells of InGaZnO₄, In₂O₃ and ZnO, three of them at a mean-value point, the higher cutoff and finer grids changed none by over 4%. In narrower gaps the spin reaches further, and the errors are larger: for Se⁺ in Si, in PBEsol, 512 sites on a mesh changed the nearest Si's coupling by about 20%, and a weaker one by over a factor of two. Each PAW file was tested on a few small radicals or free ions, against all-electron X2C in PySCF in the same functional, with the coupling's operator by our own code. Each isotope below has VASP's error in a for the worst test with s-like spin, and for the worst with pure p or d spin, whose a comes from polarisation alone, where there was such a test. Those errors are percentages of the all-electron HSE06 value, and a positive one lies on the side away from zero. With p or d spin, much of r²SCAN's and PBEsol's difference from HSE06 in a is this error in the core's treatment, so b and the atoms' spins compare the functionals more fairly. The field gradients weren't tested in that way. Quadrupole couplings of B, Zn, Ga, Ge and In may be somewhat off. Searching 61 defects again, with three times the random moves, found a lower state at 7 of their 183 stable charges (4%).", "definitions": "Couplings are for H = S·A·I, with the state's whole spin S, and include the sign of the isotope's magnetic moment. The isotropic part a is the contact term. The axial part b is half of the dipolar principal value of largest size, so an axial tensor has a + 2b along its axis and a − b across it. At g = 2, 28.0 MHz splits a line by 1 mT. Vzz is the electric field gradient's principal value of largest size, and η is |Vxx − Vyy|/|Vzz|. In the methods other than HSE06, b and Vzz are from the principal values whose axes lie nearest to HSE06's. An atom's spin is the net spin, in electrons, of all the space that is nearer to it than to any other atom, so a vacancy's is shared among its neighbours. The parts by angular momentum are those within its PAW sphere, which misses much of a diffuse orbital and can take in some of a neighbour's. Places are in Å from the defect's middle. They and the axes are in the Cartesian frame of the primitive cell below. A small v is a vacancy.", "notes": ["A list of an atom's neighbours stops at twelve, so more can lie within its range of lengths.", "The quadrupole coupling of Al may be somewhat too small, through its PAW file.", "In the search for starts, HSE06's perfect cell of this host gained energy by distorting, so some of the distortion here may be the host's own."], "structure_in_HSE06": {"in_words": "One Al lies on a 6-fold site of Ti, with 6 O at 1.85 to 1.94 Å.", "atoms_as_element_x_y_z_spin": ["Al 0.00 0.00 0.00 -0.02", "O -1.44 -1.15 0.20 0.45", "O 1.25 1.39 0.08 0.05", "O 1.31 -1.36 0.02 0.00", "O -0.06 -0.02 -1.89 0.00", "O -0.10 -0.04 1.92 0.65", "O -1.42 1.32 0.03 0.69", "Sr 2.64 0.00 -1.87 0.00", "Sr -0.13 -2.76 -1.85 0.00", "Sr 2.66 -0.02 2.07 0.00", "Sr -0.12 2.78 -1.91 0.00", "Sr -0.14 -2.76 2.07 0.00", "Sr -2.91 0.00 -1.86 0.00", "Sr -0.16 2.78 2.08 0.00", "Sr -2.93 0.00 2.08 -0.01"]}, "spin_on_all_atoms_by_element": {"HSE06": {"Al": -0.02, "O": 2.1, "Sr": -0.02, "Ti": -0.06}, "DD-PBE0": {"Al": -0.02, "O": 2.1, "Sr": -0.02, "Ti": -0.07}, "r²SCAN": {"Al": -0.02, "O": 2.12, "Sr": -0.02, "Ti": -0.08}, "PBEsol": {"Al": -0.01, "O": 2.12, "Sr": -0.02, "Ti": -0.09}}, "isotopes": {"²⁷Al": {"I": "5/2", "γ/2π_MHz/T": 11.103, "Q_barn": 0.1466, "natural_abundance_percent": 100.0, "tests_on_radicals": {"with s-like spin": {"all_electron_a_in_HSE06_MHz": 640, "VASP's_error_percent": {"HSE06": -1, "r²SCAN": -5, "PBEsol": 0}}, "with pure p spin": {"all_electron_a_in_HSE06_MHz": -118, "VASP's_error_percent": {"HSE06": 4, "r²SCAN": 11, "PBEsol": -4}}, "VASP's_error_in_b_in_HSE06_percent": 0}}, "¹⁷O": {"I": "5/2", "γ/2π_MHz/T": -5.774, "Q_barn": -0.0256, "natural_abundance_percent": 0.038, "tests_on_radicals": {"with s-like spin": {"all_electron_a_in_HSE06_MHz": -275, "VASP's_error_percent": {"HSE06": 3, "r²SCAN": 15, "PBEsol": 6}}, "with pure p spin": {"all_electron_a_in_HSE06_MHz": -58.8, "VASP's_error_percent": {"HSE06": 5, "r²SCAN": 69, "PBEsol": 19}}, "VASP's_error_in_b_in_HSE06_percent": 2}}, "⁸⁷Sr": {"I": "9/2", "γ/2π_MHz/T": -1.851, "Q_barn": 0.305, "natural_abundance_percent": 7.0, "tests_on_radicals": {"with s-like spin": {"all_electron_a_in_HSE06_MHz": -405, "VASP's_error_percent": {"HSE06": -2, "r²SCAN": 24, "PBEsol": -1}}, "VASP's_error_in_b_in_HSE06_percent": 8}}, "⁴⁷Ti": {"I": "5/2", "γ/2π_MHz/T": -2.404, "Q_barn": 0.302, "natural_abundance_percent": 7.44, "tests_on_radicals": {"with pure d spin": {"all_electron_a_in_HSE06_MHz": 54.8, "VASP's_error_percent": {"HSE06": 21, "r²SCAN": -7}}, "with s-like spin": {"all_electron_a_in_HSE06_MHz": -40.1, "VASP's_error_percent": {"HSE06": -18, "r²SCAN": 28, "PBEsol": -20}}, "VASP's_error_in_b_in_HSE06_percent": 6}}}, "about_the_shells": "No symmetry was imposed on the runs. The approximate point group has those of the crystal's operations that keep the nearby atoms within 0.07 Å (0.2 Å in a flexible network, if its bonds match), and the main spins and their couplings within 15%, in HSE06 or on a mesh if one was run. Spins and tensors are averaged over it, since the supercell and its k-point often have less symmetry than the defect. Where they split like nuclei by more than that, the group found is too low. A shell is the nuclei of one element that lie about as far from the defect's middle and whose principal values match within about 5% of the largest, by symmetry or by chance. Its values are their mean, and its place, neighbours and axis are those of one of them. Only the defect's own atoms, those with the most spin and the most strongly coupled are given, and none that lies nearly as close to the defect's image in the next cell. The values are for one frozen structure, whose spin can be gathered on fewer atoms than ESR finds. A real centre that hops or tunnels between like distortions shows their average, and one on another of the host's sites may differ.", "approximate_point_group": "C1", "shells": [{"nucleus": "²⁷Al", "count": 1, "role": "the defect's own", "place_Å": "0.00 0.00 0.00", "from_the_nearest_atom_with_the_most_spin_Å": 1.92, "neighbours": "6 O at 1.85 to 1.94 Å", "spin_on_each_atom": {"HSE06": -0.019, "DD-PBE0": -0.018, "r²SCAN": -0.017, "PBEsol": -0.012}, "spin_in_its_sphere_in_HSE06": {"s": -0.005, "p": -0.009, "d": -0.006}, "isotropic_a_MHz": {"HSE06": -21.2, "DD-PBE0": -19.6, "r²SCAN": -18.3, "PBEsol": -15.6}, "axial_b_MHz": {"HSE06": -0.15, "DD-PBE0": -0.06, "r²SCAN": -0.05, "PBEsol": 0.21}, "principal_values_in_HSE06_MHz": [-21.5, -21.1, -21.0], "axis_of_b_in_HSE06": "0.69 0.72 -0.09", "quadrupole_coupling_eQVzz/h_MHz": {"HSE06": -4.07, "DD-PBE0": -3.7, "r²SCAN": -3.34, "PBEsol": -2.99}, "η_in_HSE06": 0.15}, {"nucleus": "¹⁷O", "count": 2, "role": "the one with the most spin in HSE06", "place_Å": "-1.42 1.32 0.03", "neighbours": "1 Al at 1.94 Å, 1 Ti at 2.14 Å and 3 Sr at 2.75 to 2.82 Å", "spin_on_each_atom": {"HSE06": 0.67, "DD-PBE0": 0.619, "r²SCAN": 0.554, "PBEsol": 0.443}, "spin_in_its_sphere_in_HSE06": {"s": 0.01, "p": 0.552}, "isotropic_a_MHz": {"HSE06": -20.1, "DD-PBE0": -16.4, "r²SCAN": -33.4, "PBEsol": -9.16}, "core's_part_of_a_in_HSE06_MHz": 43.8, "axial_b_MHz": {"HSE06": -51.3, "DD-PBE0": -47.5, "r²SCAN": -42.7, "PBEsol": -32.8}, "principal_values_in_HSE06_MHz": [-123, 31.3, 30.9], "axis_of_b_in_HSE06": "0.53 0.84 -0.10", "quadrupole_coupling_eQVzz/h_MHz": {"HSE06": -12.0, "DD-PBE0": -11.0, "r²SCAN": -9.53, "PBEsol": -6.99}, "η_in_HSE06": 0.31}, {"nucleus": "¹⁷O", "count": 1, "place_Å": "-1.44 -1.15 0.20", "from_the_nearest_atom_with_the_most_spin_Å": 2.44, "neighbours": "1 Al at 1.85 Å, 1 Ti at 2.21 Å and 3 Sr at 2.66 to 2.79 Å", "spin_on_each_atom": {"HSE06": 0.447, "DD-PBE0": 0.471, "r²SCAN": 0.472, "PBEsol": 0.461}, "spin_in_its_sphere_in_HSE06": {"s": 0.01, "p": 0.392}, "isotropic_a_MHz": {"HSE06": -27.9, "DD-PBE0": -23.7, "r²SCAN": -35.6, "PBEsol": -15.4}, "core's_part_of_a_in_HSE06_MHz": 32.0, "axial_b_MHz": {"HSE06": 18.7, "DD-PBE0": 19.5, "r²SCAN": 19.2, "PBEsol": 17.9}, "principal_values_in_HSE06_MHz": [-55.5, -37.8, 9.57], "axis_of_b_in_HSE06": "0.87 0.29 -0.41", "quadrupole_coupling_eQVzz/h_MHz": {"HSE06": 3.33, "DD-PBE0": 3.42, "r²SCAN": 3.23, "PBEsol": 2.83}, "η_in_HSE06": 0.89}, {"nucleus": "¹⁷O", "count": 1, "place_Å": "-1.39 4.01 0.04", "from_the_nearest_atom_with_the_most_spin_Å": 2.69, "neighbours": "2 Ti at 1.95 to 1.98 Å and 2 Sr at 2.62 to 2.69 Å", "spin_on_each_atom": {"HSE06": 0.067, "DD-PBE0": 0.074, "r²SCAN": 0.08, "PBEsol": 0.083}, "spin_in_its_sphere_in_HSE06": {"s": 0.002, "p": 0.061}, "isotropic_a_MHz": {"HSE06": -6.22, "DD-PBE0": -5.49, "r²SCAN": -7.53, "PBEsol": -3.6}, "core's_part_of_a_in_HSE06_MHz": 4.95, "axial_b_MHz": {"HSE06": -5.76, "DD-PBE0": -6.28, "r²SCAN": -6.63, "PBEsol": -6.45}, "principal_values_in_HSE06_MHz": [-17.7, -0.51, -0.42], "axis_of_b_in_HSE06": "-0.35 0.94 0.00", "quadrupole_coupling_eQVzz/h_MHz": {"HSE06": -1.64, "DD-PBE0": -1.58, "r²SCAN": -1.47, "PBEsol": -1.24}, "η_in_HSE06": 0.81}, {"nucleus": "¹⁷O", "count": 1, "place_Å": "1.27 1.36 3.85", "from_the_nearest_atom_with_the_most_spin_Å": 2.75, "neighbours": "2 Ti at 1.91 to 2.00 Å and 2 Sr at 2.65 to 2.68 Å", "spin_on_each_atom": {"HSE06": 0.052, "DD-PBE0": 0.058, "r²SCAN": 0.065, "PBEsol": 0.071}, "spin_in_its_sphere_in_HSE06": {"s": 0.002, "p": 0.048}, "isotropic_a_MHz": {"HSE06": -4.83, "DD-PBE0": -4.3, "r²SCAN": -6.18, "PBEsol": -2.98}, "core's_part_of_a_in_HSE06_MHz": 3.93, "axial_b_MHz": {"HSE06": -4.57, "DD-PBE0": -4.99, "r²SCAN": -5.44, "PBEsol": -5.44}, "principal_values_in_HSE06_MHz": [-14.0, -0.27, -0.23], "axis_of_b_in_HSE06": "0.31 0.32 0.89", "quadrupole_coupling_eQVzz/h_MHz": {"HSE06": -1.51, "DD-PBE0": -1.42, "r²SCAN": -1.34, "PBEsol": -1.07}, "η_in_HSE06": 0.76}, {"nucleus": "¹⁷O", "count": 1, "place_Å": "-4.17 1.36 0.05", "from_the_nearest_atom_with_the_most_spin_Å": 2.76, "neighbours": "2 Ti at 1.89 to 2.03 Å and 3 Sr at 2.66 to 2.79 Å", "spin_on_each_atom": {"HSE06": 0.029, "DD-PBE0": 0.033, "r²SCAN": 0.038, "PBEsol": 0.043}, "spin_in_its_sphere_in_HSE06": {"s": 0.001, "p": 0.027}, "isotropic_a_MHz": {"HSE06": -2.1, "DD-PBE0": -1.8, "r²SCAN": -2.85, "PBEsol": -1.23}, "core's_part_of_a_in_HSE06_MHz": 2.19, "axial_b_MHz": {"HSE06": -2.66, "DD-PBE0": -2.92, "r²SCAN": -3.27, "PBEsol": -3.43}, "principal_values_in_HSE06_MHz": [-7.41, 0.59, 0.53], "axis_of_b_in_HSE06": "0.94 -0.34 0.03", "quadrupole_coupling_eQVzz/h_MHz": {"HSE06": -1.25, "DD-PBE0": -1.15, "r²SCAN": -1.05, "PBEsol": -0.83}, "η_in_HSE06": 0.63}, {"nucleus": "⁸⁷Sr", "count": 1, "place_Å": "-2.93 0.00 2.08", "from_the_nearest_atom_with_the_most_spin_Å": 2.84, "neighbours": "12 O at 2.66 to 2.87 Å", "spin_on_each_atom": {"HSE06": -0.007, "DD-PBE0": -0.007, "r²SCAN": -0.006, "PBEsol": -0.004}, "spin_in_its_sphere_in_HSE06": {"s": -0.005, "p": -0.001, "d": -0.005}, "isotropic_a_MHz": {"HSE06": 4.09, "DD-PBE0": 3.71, "r²SCAN": 4.3, "PBEsol": 2.46}, "axial_b_MHz": {"HSE06": 0.23, "DD-PBE0": 0.2, "r²SCAN": 0.18, "PBEsol": 0.11}, "principal_values_in_HSE06_MHz": [4.55, 4.02, 3.71], "axis_of_b_in_HSE06": "0.72 -0.27 -0.64", "quadrupole_coupling_eQVzz/h_MHz": {"HSE06": -16.9, "DD-PBE0": -16.0, "r²SCAN": -16.3, "PBEsol": -16.2}, "η_in_HSE06": 0.42}, {"nucleus": "⁴⁷Ti", "count": 1, "place_Å": "-2.95 2.80 0.13", "from_the_nearest_atom_with_the_most_spin_Å": 2.14, "neighbours": "6 O at 1.84 to 2.14 Å", "spin_on_each_atom": {"HSE06": -0.018, "DD-PBE0": -0.017, "r²SCAN": -0.018, "PBEsol": -0.015}, "spin_in_its_sphere_in_HSE06": {"s": -0.001, "p": -0.002, "d": -0.016}, "isotropic_a_MHz": {"HSE06": 1.16, "DD-PBE0": 1.05, "r²SCAN": 1.48, "PBEsol": 0.8}, "core's_part_of_a_in_HSE06_MHz": -0.41, "axial_b_MHz": {"HSE06": 0.06, "DD-PBE0": 0.06, "r²SCAN": 0.04, "PBEsol": 0.03}, "principal_values_in_HSE06_MHz": [1.28, 1.13, 1.08], "axis_of_b_in_HSE06": "0.81 0.58 -0.07", "quadrupole_coupling_eQVzz/h_MHz": {"HSE06": 15.6, "DD-PBE0": 14.1, "r²SCAN": 12.6, "PBEsol": 9.64}, "η_in_HSE06": 0.78}], "agreement_between_methods": {"about": "Each is against HSE06. The overlap is 1 − Σ|s − s′|/Σ(|s| + |s′|) over all atoms, and is 1 where their spins are the same. The counts and the mean are over the shells above that have a principal value of 5 MHz or more in HSE06, and the mean is of the changes' sizes, in the principal value whose axis lies nearest to that of HSE06's largest.", "DD-PBE0": {"overlap_of_the_atoms'_spins": 0.95, "shells_with_the_same_sign_of_a": "6 of 6", "same_strongest_shell": true, "mean_change_in_the_largest_principal_value_percent": 5}, "r²SCAN": {"overlap_of_the_atoms'_spins": 0.88, "shells_with_the_same_sign_of_a": "6 of 6", "same_strongest_shell": true, "mean_change_in_the_largest_principal_value_percent": 16}, "PBEsol": {"overlap_of_the_atoms'_spins": 0.78, "shells_with_the_same_sign_of_a": "6 of 6", "same_strongest_shell": true, "mean_change_in_the_largest_principal_value_percent": 19}}, "host_crystal": {"space_group": "I4/mcm", "primitive_cell_Å": ["-5.5178 0.0000 0.0000", "0.0000 -5.5178 0.0000", "2.7589 2.7589 3.9129"], "supercell_matrix": [[-2, 1, 0], [-1, -1, 1], [2, 1, 3]], "nearest_image_Å": 12.3}, "run_times": ["a rough start in PBEsol or PBEsol+U, an HSE06 relaxation, and the couplings in HSE06 and then in the three other methods, in VASP (130 atoms): 4,644 s on 16 vCPUs (Intel Xeon)."]}